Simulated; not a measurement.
{"formula": "SrMg3SiN4", "space_group": "I4_1/a", "property": "point defect", "of": {"defect": "Al on Si's site"}, "method": {"name": "r²SCAN supercell at one k-point, searched from several starting structures in PBEsol, corrected for its size, and set against HSE06's band edges", "program": "VASP 6.6.1, with our DFT code for the band edges and the permittivity, and pydefect 0.10.1 for the correction", "known_error": "Twenty-four acceptors' levels were 0.26 eV from measured ones on average, and mostly too deep, and localised holes were up to 0.8 eV too deep; formation energies were 0.5 eV off for Schottky and Frenkel pairs, nearly all in halides, and a like calculation of neutral oxygen vacancies was 0.8 eV off."}, "notes": ["Charges from +1 to −1 were calculated, in a supercell of 72 atoms whose images lie 10.6 Å apart. There, at one mean-value k-point, away from Γ, VASP relaxed ten defect structures with PBEsol, and then, with r²SCAN, the best at each charge that the defect held. A relaxation stops, often at its first step in the second functional, once it is predicted to gain under 4 meV more in the first or 8 meV in the second, and that gain is counted. One that runs out of steps may have up to 50 meV left. The size correction (after Kumagai and Oba) uses a static permittivity of 16.7 to 17.1 by axis.", "The remaining notes are on the crystal's structure and ground state.", "The gap in r²SCAN is typically 20 to 30% too narrow, by our tests."], "caution": "Some of these results are doubtful; see the notes after them.", "structure": {"origin_choice": 2, "cell": {"a": 11.519, "c": 13.543}, "sites": [["Sr", "16f", 0.2393, 0.0113, 0.3248], ["Mg", "16f", 0.0032, 0.3898, 0.8204], ["Mg", "16f", 0.0213, 0.4104, 0.5604], ["Mg", "16f", 0.0264, 0.4044, 0.0621], ["Si", "16f", 0.0358, 0.427, 0.3064], ["N", "16f", 0.0436, 0.096, 0.4171], ["N", "16f", 0.0531, 0.0767, 0.2001], ["N", "16f", 0.0804, 0.0749, 0.6856], ["N", "16f", 0.0934, 0.086, 0.9485]], "relaxed_in": "r²SCAN", "starting_structure": "a measured one from the Crystallography Open Database"}, "values": {"host_band_gap_eV": 3.76, "stable_charges": [0, -1], "further_charges_may_be_stable": true, "transition_levels": [{"charges": "0/-1", "above_valence_band_eV": 0.6, "below_conduction_band_eV": 3.16, "kind": "hole localised at the defect"}], "formation_energy_with_fermi_level_at_valence_band_top_eV": {"+1": 1.83, "0": 1.24, "-1": 1.84}, "formation_energy_with_fermi_level_in_mid_gap_eV": -0.04, "growth_for_these_energies": {"favours_the_defect": "most", "chemical_potentials_from_elements_at_0_K_eV": {"Al": -2.5, "Si": -3.37}, "in_equilibrium_with": ["N₂ gas at 1000 K and 1 bar", "solid Mg₃N₂ from the Materials Project", "solid SrMg₂N₂ from the Materials Project", "solid SrMg₂Al₂N₄ from our own calculations"]}, "unpaired_electrons": {"0": 1, "-1": 0}}, "ground_state": {"method": "r²SCAN", "program": "our DFT code", "energy_above_hull_meV_per_atom": 0, "magnetic_order": "none"}, "notes_on_the_results": {"notes": ["Aligned by the mean electrostatic potential, HSE06's valence-band top lies 0.59 eV below r²SCAN's, and its conduction-band bottom level with r²SCAN's, whose gap is 3.17 eV with the supercell's settings. Unless it is said below, a deep level stays put while those edges move, so its depth changes by that edge's shift.", "At the level (0/−1) the hole is localised on a single N (one with 1 Al, 3 Mg and 2 Sr neighbours). Its energy is taken from the orbital that it empties, in the distorted cell with that orbital filled, since r²SCAN would spread it out, and moves with the valence-band top from r²SCAN to HSE06. In our tests holes that spread this far over their neighbours came out 0.2 to 0.3 eV too deep in a cell of the usual size. It isn't known whether the defect can turn positive, since no starting structure put a second hole into the first one's distortion.", "At a charge of −1, it has 4 N at 1.88 to 1.91 Å, where Si had 4 N at 1.77 Å. At a charge of 0 the defect has the localised hole. 42% of its orbital is on one N, with 23% in all on two more N nearby. The first N's bond to Al, of 1.91 Å, hardly changes, its 3 bonds to Mg, of 1.97 to 2.08 Å, lengthen by 0.04 Å, and its 2 bonds to Sr, of 2.65 to 2.96 Å, lengthen by 0.06 Å.", "At a charge of +1 it or the atoms near it can rearrange, but the best such structure that was found misses being stable by 0.59 eV where it comes nearest: it has 4 N at 1.82 to 1.86 Å, where Si had 4 N at 1.77 Å, and lies 0.3 Å off the site, and one N atom has moved 1.2 Å off its site.", "The following capture's numbers are only for information, and aren't settled, since the carrier is loosely trapped, and in GaN such a one's emission came out 0.8 eV too low. At a charge of 0 the defect can capture an electron from the conduction-band bottom, which frees 3.16 eV. The atoms then move, by 1.2 amu^½ Å in mass-weighted distance, and give 0.50 eV to phonons, so the emission peaks at 2.67 eV. Of that relaxation, 0.28 eV is the correction for the cell's size, mostly for the ions' polarisation beyond it. The motion and its forces are only those within the cell. By the forces that set off that motion, the phonons' mean energy is 65 meV, and so the Huang–Rhys factor is 7.7. That makes the band 0.42 eV wide at half its height in the cold, and 0.46 eV at 300 K. The two states' parabolas cross 3.6 eV up, which is the classical barrier to capture without light. Any error in HSE06's gap passes into these energies.", "By this method a hole also traps itself in the perfect crystal, by perhaps 0.16 eV, so no more than the rest of its depth binds it to the defect.", "N₂ is taken as no richer than at 1000 K and 1 bar, and all else is at 0 K. With the Fermi level less than 1.93 eV below the conduction-band bottom its energy is below zero, so it would form until it had pushed the Fermi level back.", "Only the nearest neighbours are listed, so longer bonds may be left out. HSE06 often makes so wide a gap too narrow, by a few tenths of an eV or, in the widest, by over 2 eV, so levels may lie further from one edge or both than is given, and one just inside the true gap may be missed. The edges' error also passes into the formation energies of charged states, and of those with a shallow or localised carrier."]}, "run_times": {"this_property": ["Our DFT code, r²SCAN single point (72 atoms, 16 k-points): 28 s on 4 vCPUs (Intel Xeon 6975P-C).", "Our DFT code, HSE06 single point with band energies (72 atoms, 2×2×2 k-mesh, bands at 2 k-points): 3.5 min on 32 vCPUs (AMD EPYC).", "Our DFT code, r²SCAN single point with band energies (72 atoms, 3×3×3 k-mesh, bands at 4 k-points): 13 s on 16 vCPUs (AMD EPYC).", "Our DFT code, r²SCAN DFPT Γ-point phonons, permittivity and Born charges with their ground state (72 atoms, 16 k-points, further k-points of its own for the field's response): 5.7 min on 16 vCPUs (AMD EPYC).", "pydefect, finite-size charge corrections, 16 runs: 2 to 3 s each on 4 vCPUs (AMD EPYC), summing to 38 s.", "Its runs, timed or not, include those on the perfect crystal, and any on an element, but not those behind its hull of competing phases."]}}